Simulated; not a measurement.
{"formula": "LaFeWO6", "space_group": "Pc", "property": "relaxed structure and formation energy", "method": {"name": "r²SCAN+U (U = 2.5 eV on Fe and 3 eV on W)", "program": "dft", "known_error": "On oxides and halides with a U in our tests, it missed measured formation enthalpies by 0.03 eV per atom and volumes by 1% on average. Its competing phases and elements may have used any of our builds. Put on one zero, their energies agreed within 0.13 meV per atom in nine of ten, but about one magnetic run in fifty ended in another state."}, "notes": ["A learned potential took the relaxation's first steps, and DFT finished it. No distortion of lower symmetry was looked for, except any that an order of spins or orbitals brings, so the crystal may be unstable against one.", "The values with spin–orbit coupling rest on a further run, with no atom moved and the spins started along c. All the others leave it out.", "The hull is built from a list of measured and predicted phases of these elements, in the same method. Most of those were relaxed by a learned potential and then loosely by DFT, which in a few left the potential's cell as it was.", "The energies of the metals with a U, and of O₂, F₂ and Cl₂, each have a shift that is fitted to measured formation enthalpies.", "A label such as O1 counts that element's sites, in the structure's order.", "The formation energy is relative to double hcp La, Fe's fitted energy, W's fitted energy and O₂'s fitted energy.", "Our list of phases has no other structure of this formula, so none was compared.", "The relaxed crystal is itself among the listed phases, one from the Materials Project.", "Its gap is called direct or indirect in the zone of the magnetic cell, which is twice as large as the crystal's primitive cell and folds its bands.", "The formation energy isn't corrected for spin–orbit coupling.", "In our tests on oxides, the gap in r²SCAN with a U missed measured ones by 0.5 eV on average, and was about as often too wide as too narrow.", "r²SCAN+U can choose the wrong magnetic order, or give one to a crystal that really has none."], "structure": {"cell": {"a": 5.471, "b": 5.506, "c": 9.476, "beta": 125.25}, "sites": [["La", "2a", 0, 0.2226, 0], ["Fe", "2a", 0.2465, 0.2531, 0.7495], ["W", "2a", 0.7444, 0.2577, 0.25], ["O", "2a", 0.0251, 0.0243, 0.2733], ["O", "2a", 0.4365, 0.4691, 0.2135], ["O", "2a", 0.4831, 0.0071, 0.7191], ["O", "2a", 0.5638, 0.2574, 0.0038], ["O", "2a", 0.9342, 0.2438, 0.4911], ["O", "2a", 0.9882, 0.4756, 0.7796]], "relaxed_in": "r²SCAN+U (U = 2.5 eV on Fe and 3 eV on W)", "before_relaxation": {"source": "a calculated one from the Alexandria database", "space_group": "Pc", "cell": {"a": 5.518, "b": 5.58, "c": 9.573, "beta": 125.19}, "sites": [["La", "2a", 0, 0.2126, 0], ["Fe", "2a", 0.2444, 0.2552, 0.7492], ["W", "2a", 0.7429, 0.2594, 0.2497], ["O", "2a", 0.0302, 0.0276, 0.2745], ["O", "2a", 0.425, 0.4644, 0.2104], ["O", "2a", 0.4835, 0.0104, 0.7184], ["O", "2a", 0.5683, 0.2603, 0.0033], ["O", "2a", 0.9326, 0.2397, 0.4927], ["O", "2a", 0.9861, 0.4677, 0.7842]]}}, "values": {"formation_energy_eV_per_atom": -2.519, "energy_above_hull_meV_per_atom": 116, "band_gap_eV": 2.36, "gap_is_direct": false, "least_direct_gap_eV": 2.39, "density_g_per_cm3": 6.76, "volume_Å3_per_atom": 12.95, "magnetic_order": "antiferromagnetic", "kind_of_order_is_decided_in_this_method": true, "net_moment_μB_per_formula_unit": 0.0, "band_gap_with_spin_orbit_eV": 2.33, "dimensions_of_bonding": 3, "is_polar": true, "nearest_neighbours_Å": {"W–O": 1.89, "Fe–O": 1.99, "La–O": 2.41}, "neighbours": {"La": "9 O at 2.41 to 2.96 Å [2 more O at 3.07 to 3.16 Å]", "Fe": "6 O at 1.99 to 2.04 Å [FeO₆ octahedron, angles 86 to 93°]", "W": "6 O (2 at 1.89, 2 at 1.91 and 2 at 1.94 Å) [WO₆ octahedron, angles 86 to 93°]", "O1 and O3": "1 W at 1.91 to 1.94 Å, 1 Fe at 2.01 to 2.04 Å (W–O–Fe 165 to 168°) and 2 La at 2.56 to 2.79 Å", "O2, O4 and O6": "1 W at 1.89 to 1.94 Å, 1 Fe at 1.99 to 2.01 Å (W–O–Fe 159 to 161°) and 1 La at 2.41 to 2.48 Å", "O5": "1 W at 1.89 Å, 1 Fe at 2.02 Å (W–O–Fe 163°) and 2 La at 2.59 and 2.96 Å"}, "shortest_distances_of_other_pairs_Å": {"La–Fe": 3.25, "La–W": 3.28, "Fe–W": 3.83}, "lowest_mixture_of_other_formulas": [{"formula": "La2W2O9", "space_group": "P-1", "share_of_atoms": 0.722, "formation_energy_eV_per_atom": -2.993, "structure_is_from": "the Materials Project"}, {"formula": "Fe2O3", "space_group": "R-3c", "share_of_atoms": 0.278, "formation_energy_eV_per_atom": -1.703, "structure_is_from": "the Materials Project"}], "energy_above_that_mixture_meV_per_atom": 116}, "notes_on_the_results": {"notes": ["Through its 9 O, La shares faces with 1 Fe and 1 W, edges with 3 Fe and 3 W, and corners with 6 La. Through its 6 O, Fe shares a face with 1 La, edges with 3 La, and corners with 6 W. Through its 6 O, W shares a face with 1 La, edges with 3 La, and corners with 6 Fe.", "Occupations of the d shells' natural orbitals, out of 1 for each spin, with U = 2.5 eV on Fe and 3 eV on W: Fe, majority 0.99 × 5 and minority 0.23 × 2, 0.10 × 3; W, 0.39 × 2, 0.34 × 2, 0.33 in both spins."]}, "run_times": {"relaxation_and_ground_state": ["The learned potential PET-OMat, first guess at the structure, which DFT may not use (18 atoms): 13 s on 4 vCPUs (Intel Xeon).", "r²SCAN+U single point, 8 runs (18 atoms): from 16 s (36 k-points, light settings) to 26 s (36 k-points, spin-polarised) on 4 vCPUs (AMD EPYC), summing to 2.8 min.", "r²SCAN+U single point, 14 runs (spin-polarised): from 8 s (18 atoms, 36 k-points, light settings) to 65 s (36 atoms, 96 k-points) on 16 vCPUs (AMD EPYC), summing to 5.4 min.", "r²SCAN+U relaxation (18 atoms, 36 k-points, spin-polarised, 6 steps): 20 s on 16 vCPUs (AMD EPYC).", "r²SCAN+U single point with band energies, 3 runs (36 atoms, spin-polarised): from 29 s (16 k-points, bands at 13 k-points) to 2.6 min (96 k-points, bands at 106 k-points) on 16 vCPUs (AMD EPYC), summing to 5.2 min.", "r²SCAN+U+SOC single point with band energies (36 atoms, 16 k-points, bands at 13 k-points): 72 s on 16 vCPUs (AMD EPYC).", "Together these used 3.5 vCPU-hours."]}}